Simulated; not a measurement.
{"formula": "LaCu7O12", "space_group": "Im-3", "property": "lattice thermal conductivity", "of": {"temperature_K": 600}, "method": {"name": "the phonons' Boltzmann equation with three-phonon, four-phonon and isotope scattering but none by spins, and wave-like tunnelling between branches, on forces from r²SCAN", "program": "The DFT code, phono3py 4.13 and FourPhonon 1.3, with our own scripts for the force constants and the isotopes' scattering", "known_error": "In our test of r²SCAN near 300 K on 44 crystals that are bonded in three dimensions, it lay typically 13% above single crystals' measured values and 50% above polycrystals', and one in ten was off by a factor of 2. None of those was a metal or a magnet, or held hydrogen. Our tests used an earlier version of our scripts."}, "notes": ["The crystal is taken as perfectly ordered, and any mixing of its elements on one kind of site, as in a solid solution, would usually lower the conductivity, and greatly if their masses differ widely.", "The conductivity is a mean over directions, for the perfect lattice as it is at 0 K, whether or not that survives to this temperature.", "The force constants were fitted to the forces in 26 randomly displaced supercells, with Born charges found by perturbation theory with PBEsol+U, on the crystal as relaxed in that, with a U of 7 eV on Cu.", "The forces are those of the antiferromagnetic state that was calculated, at 0 K. Heat that the spins carry is left out, and so is their scattering of phonons. That scattering would lower the lattice's part, above all where the spins are disordered. In our test at 300 K, MnF₂, MnO and MnTe, and NiO and Fe₂O₃ with a U, came out at 0.7 to 1.4 times their measured conductivities, but Cr₂O₃ at 3.4 times.", "The strongest bonds set the cubic forces' share, which says little of a loosely held atom.", "The carriers' medians are weighted by the heat that each mode carries, and that of the free path needn't be the product of the other two. These medians follow whichever modes still carry the heat, so more scattering can raise them.", "Branches are counted from the lowest at each wavevector.", "The phonons' mesh has 343 wavevectors, and a listed mode's share of the heat is that of all its equivalent wavevectors together. The modes nearest Γ also stand for the longer waves that the mesh misses, so their shares, and those of the lowest frequencies, depend on the mesh.", "Tunnelling between branches is in the conductivity, and is left out of the shares of the heat and of the medians.", "The grains' walls are taken to scatter every phonon.", "An element's sites are numbered in the order in which the structure lists them.", "The heat capacity and the diffusivity too are the vibrations' alone.", "Wavevectors q are in the reciprocal axes of the conventional cell.", "The remaining notes are on the crystal's structure and ground state.", "r²SCAN can choose the wrong magnetic order, or give one to a crystal that really has none."], "caution": "The crystal's structure or ground state is in some doubt; see the notes after the results.", "values": {"conductivity_W_per_m_K": 8.3, "isotopically_pure_conductivity_W_per_m_K": 8.3, "conductivity_in_100_nm_grains_W_per_m_K": 5.4, "frequency_below_which_heat_is_carried_in_100_nm_grains_cm-1": {"50%": 98, "90%": 247}, "percent_of_heat_by_the_lowest_three_branches_in_100_nm_grains": 72, "lattice_thermal_diffusivity_mm2_per_s": 2.1, "isochoric_heat_capacity_MJ_per_m3_K": 3.97, "heat_carriers": {"median_free_path_nm": 47, "median_speed_km_per_s": 3.6, "median_lifetime_ps": 9.2, "percent_of_heat_capacity_that_carries_half_the_heat": 0.44}, "frequency_below_which_heat_is_carried_cm-1": {"50%": 72, "90%": 209}, "percent_of_heat_by_frequency_cm-1": {"0 to 50": 26, "50 to 100": 41, "100 to 150": 17, "150 to 200": 5, "200 to 250": 6, "250 to 300": 3, "over 300": 4}, "percent_of_heat_by_branch": {"1": 34, "2": 20, "3": 28, "4": 1, "5": 0, "6": 0, "7 to 60": 16}, "modes_that_carry_the_most_heat": [{"branch": 1, "at": "q = (1/7, 1/7, 0)", "equivalent_wavevectors": 12, "frequency_cm-1": 34, "speed_km_per_s": 3.6, "lifetime_ps": 67, "percent_of_heat": 15.6}, {"branch": 3, "at": "q = (1/7, 1/7, 0)", "equivalent_wavevectors": 12, "frequency_cm-1": 64, "speed_km_per_s": 6.7, "lifetime_ps": 18, "percent_of_heat": 14.5}, {"branch": 3, "at": "q = (2/7, 1/7, 1/7)", "equivalent_wavevectors": 24, "frequency_cm-1": 107, "speed_km_per_s": 5.8, "lifetime_ps": 9.2, "percent_of_heat": 7.9}, {"branch": 1, "at": "q = (2/7, 0, 0)", "equivalent_wavevectors": 6, "frequency_cm-1": 48, "speed_km_per_s": 3.6, "lifetime_ps": 37, "percent_of_heat": 3.6}, {"branch": 2, "at": "q = (1/7, 1/7, 0)", "equivalent_wavevectors": 12, "frequency_cm-1": 35, "speed_km_per_s": 3.8, "lifetime_ps": 13, "percent_of_heat": 3.3}, {"branch": 2, "at": "q = (2/7, 1/7, 1/7)", "equivalent_wavevectors": 24, "frequency_cm-1": 60, "speed_km_per_s": 3.6, "lifetime_ps": 9.2, "percent_of_heat": 3.1}, {"branch": 2, "at": "q = (2/7, 0, 0)", "equivalent_wavevectors": 6, "frequency_cm-1": 48, "speed_km_per_s": 3.6, "lifetime_ps": 31, "percent_of_heat": 3.0}, {"branch": 1, "at": "q = (2/7, 1/7, 1/7)", "equivalent_wavevectors": 24, "frequency_cm-1": 59, "speed_km_per_s": 3.5, "lifetime_ps": 9.2, "percent_of_heat": 3.0}], "heat_capacity_weighted_anharmonic_linewidth_percent_of_frequency": 2.0, "cubic_forces_at_classical_thermal_displacements_percent_of_harmonic": 20, "four_phonon_percent_of_heat_carrying_phonons_scattering": 6, "tunnelling_percent_of_conductivity": 8}, "structure": {"cell": {"a": 7.291}, "sites": [["La", "2a", 0, 0, 0], ["Cu", "6b", 0, 0.5, 0.5], ["Cu", "8c", 0.25, 0.25, 0.25], ["O", "24g", 0, 0.1723, 0.3132]], "relaxed_in": "r²SCAN", "starting_structure": "a calculated one from the Alexandria database"}, "ground_state": {"method": "r²SCAN", "program": "dft", "energy_above_hull_meV_per_atom": 4, "magnetic_order": "antiferromagnetic"}, "notes_on_the_results": {"notes": ["The isotopes' scattering is by Tamura's formula, with each atom's density of modes from our own sum over 16,666 wavevectors, in place of phono3py's widths. The Boltzmann equation's time includes two further solutions that were made as checks.", "The conductivity may not be converged, since the mesh of phonons has only 343 wavevectors.", "The conductivity would be 6% higher without four-phonon scattering, and unchanged in the relaxation-time approximation.", "Our own correction for the longest sound waves, which phono3py's mesh samples poorly, gives 17% of the conductivity.", "Tunnelling isn't calculated again for the mean values without four-phonon scattering, with one isotope of each element and in grains, but is held at 0.66 W/(m K).", "By the fitted force constants, the lowest optical mode at Γ is 142 cm⁻¹, with 61% of its kinetic energy on La and 36% on Cu (23% on Cu1 and 13% on Cu2); and the lowest mode of the waves that double the cell, at N, is 99 cm⁻¹, moving the atoms mostly across the wavevector, with 49% of its kinetic energy on La, 31% on Cu (21% on Cu2 and 10% on Cu1) and 20% on O.", "A separate calculation of its harmonic spectrum, by frozen waves, found no imaginary mode at its own wavevectors.", "The remaining notes are on the crystal's structure and ground state.", "Without a U, the gap in r²SCAN of a compound with moments on an open d shell can be several times too narrow."]}, "run_times": {"this_property": ["Drawing of randomly displaced supercells: 3 s on 4 vCPUs (AMD EPYC).", "r²SCAN single point, 28 runs (spin-polarised): from 2.6 min (120 atoms, 18 k-points) to 8.9 min (160 atoms, 18 k-points) on 16 vCPUs (AMD EPYC), summing to 2.4 h.", "r²SCAN single point, 2 runs (200 atoms, 36 k-points, spin-polarised): 9.4 to 10 min each on 32 vCPUs (AMD EPYC).", "PBEsol+U single point, 6 runs (40 atoms, 32 k-points, spin-polarised): 25 to 83 s each on 4 vCPUs (AMD EPYC), summing to 6.3 min.", "PBEsol+U single point, 2 runs (40 atoms, spin-polarised): 14 s (5×5×5 k-mesh) and 18 s (128 k-points) on 16 vCPUs (AMD EPYC).", "PBEsol+U search for the lowest filling of the orbitals (40 atoms, 2×2×2 k-mesh, spin-polarised, light settings): 66 s on 4 vCPUs (AMD EPYC).", "PBEsol+U relaxation (40 atoms, 54 k-points, spin-polarised, 5 steps): 22 s on 16 vCPUs (AMD EPYC).", "PBEsol+U single point with band energies, 3 runs (40 atoms, 5×5×5 k-mesh, spin-polarised): from 22 s (bands at 33 k-points) to 33 s (bands at 37 k-points) on 16 vCPUs (AMD EPYC), summing to 78 s.", "PBEsol+U DFPT permittivity and Born charges with their ground state (40 atoms, 5×5×5 k-mesh, 10×10×10 k-mesh for the field's response in a reduced basis, spin-polarised): 7.9 min on 32 vCPUs (AMD EPYC).", "phono3py and FourPhonon, phonon Boltzmann transport with three-phonon scattering and randomly sampled four-phonon processes, after a fit of force constants to given forces (20 atoms, 343 three-phonon q-points): 1.9 min on 16 vCPUs (AMD EPYC).", "Together these used 55 vCPU-hours."]}}